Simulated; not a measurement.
{"formula": "CoSbP", "space_group": "Pbca", "property": "electric field gradients and quadrupole couplings", "method": {"name": "r²SCAN", "program": "dft", "known_error": "In our tests on 74 crystals, 83 quadrupole couplings of various elements lay typically 10% from the measured ones, and within 25% four times in five, though small ones can be far off."}, "notes": ["The gradients are for atoms at rest. Vzz is the tensor's principal value of largest size. A coupling is the size of eQVzz/h, for the isotope's tabulated quadrupole moment Q (Stone, IAEA, INDC(NDS)-0833, 2021).", "Spin–orbit coupling is left out, which can move the gradients at and beside Sb. In our tests it moved some heavy elements' by next to nothing, and Bi's in Bi₂Se₃ by over half.", "The remaining notes are on the crystal's structure and ground state.", "r²SCAN puts the magnetic metals Cr, Fe and Co too low in energy beside many of their compounds, so one that has been made can seem unstable, most of all where that element is among its competing phases."], "caution": "The crystal's structure or ground state is in some doubt; see the notes after the results.", "structure": {"cell": {"a": 5.939, "b": 5.973, "c": 10.941}, "sites": [["Co", "8c", 0.0149, 0.1168, 0.101], ["Sb", "8c", 0.1196, 0.0025, 0.3241], ["P", "8c", 0.1474, 0.7257, 0.5689]], "relaxed_in": "r²SCAN", "starting_structure": "a calculated one from the Alexandria database"}, "values": {"sites": {"Co": {"Vzz_1e21_V_per_m2": -4.38, "asymmetry": 0.21, "isotope": "59Co", "quadrupole_coupling_size_MHz": 44.5, "highest_NQR_line_MHz": 9.49}, "Sb": {"Vzz_1e21_V_per_m2": 9.81, "asymmetry": 0.5, "Vzz_axis": "at 24° to its shortest bond (to P)", "isotope": "121Sb", "quadrupole_coupling_size_MHz": 129, "highest_NQR_line_MHz": 37.0}, "P": {"Vzz_1e21_V_per_m2": -6.87, "asymmetry": 0.38}}}, "ground_state": {"method": "r²SCAN", "program": "dft", "energy_above_hull_meV_per_atom": 43, "magnetic_order": "none"}, "notes_on_the_results": {"notes": ["By Löwdin's projections, Sb's p orbital along the axis of Vzz holds 0.96 electrons, and the two across it 1.12 each on average. These counts move charge from anions to cations, so they compare only between sites with like neighbours, and to about 0.03 electron. In our tests an imbalance of under 0.2 electron followed the gradient poorly.", "The remaining notes are on the crystal's structure and ground state.", "Without spin–orbit coupling, a narrow gap in r²SCAN of a compound of Sb, Te, Hg or Tl can be too wide as well as too narrow."]}, "run_times": {"this_property": ["r²SCAN single point with electric field gradients (24 atoms, 100 k-points): 14 s on 16 vCPUs (Intel Xeon).", "r²SCAN single point (24 atoms, 100 k-points): 16 s on 16 vCPUs (AMD EPYC).", "Together these used 8.0 vCPU-minutes."]}}